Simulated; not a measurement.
{"formula": "TlUVO6", "space_group": "C2", "property": "spin–orbit splittings at the band edges", "method": {"name": "r²SCAN with spin–orbit coupling", "program": "dft", "known_error": "In our tests on 11 semiconductors with no atom heavier than tellurium, r²SCAN's split-off energies were typically 5% under the measured ones (in Carrier and Wei, arXiv:cond-mat/0403409), while its gaps are usually too narrow, and its spin splittings have had only one test against measurement (Sakano et al., arXiv:1205.3005)."}, "notes": ["The bands, and so the gap, were made self-consistent with spin–orbit coupling, with no atom moved.", "Coordinates of k are in the reciprocal axes of the conventional cell.", "The remaining notes are on the crystal's structure and ground state.", "Where empty 5f levels set the gap, that in r²SCAN can be far narrower than a hybrid functional's, and we haven't tested it against measurement.", "With spin–orbit coupling a gap in r²SCAN is usually too narrow, so it needn't be nearer the real one than the gap without."], "caution": "Some of these results are doubtful; see the notes after them.", "structure": {"cell": {"a": 5.04, "b": 11.188, "c": 5.937, "beta": 96.13}, "sites": [["Tl", "2a", 0, 0, 0], ["U", "2b", 0, 0.7035, 0.5], ["V", "2b", 0, 0.4242, 0.5], ["O", "4c", 0.1389, 0.5263, 0.3355], ["O", "4c", 0.255, 0.7052, 0.737], ["O", "4c", 0.2453, 0.8448, 0.3489]], "relaxed_in": "r²SCAN", "starting_structure": "a calculated one from the Alexandria database"}, "values": {"r²SCAN_gap_without_the_coupling_eV": 2.46, "r²SCAN_gap_with_the_coupling_eV": 2.07, "valence_top_at": "near k = (0.61, 0.03, −0.42)", "conduction_bottom_at": "near k = (0, 0, 0.33)", "valence_spin_splitting_meV": 260, "conduction_spin_splitting_meV": 8, "conduction_spin_splitting_coefficient_α_eV_Å": 0.05}, "ground_state": {"method": "r²SCAN", "program": "dft", "energy_above_hull_meV_per_atom": 23, "magnetic_order": "none"}, "notes_on_the_results": {"notes": ["r²SCAN's gap with the coupling, 2.07 eV, is well under HSE06's with spin–orbit coupling, 3.58, which can make the spin splittings many times too large.", "Without the coupling, neither edge is a threefold level that lies clear of the other bands, so no split-off energy is given.", "Spins at the valence edge: the band's two branches lie 260 meV apart, with their spins along [1 0 −1]. The edge is a valley away from the k-points at which time reversal makes them meet, so it has no linear coefficient. Of such points the band comes nearest to the edge at the zone-boundary point k = (0, 1, 0.5), 146 meV lower, near which its branches part by 2αk, with α of 0.37 eV Å along [3 0 1], 0.28 along [0 1 0], and next to nothing at right angles to both.", "Spins at the conduction edge: the band's two branches lie 7.6 meV apart. The edge lies 0.177 Å⁻¹ from the zone-boundary point k = (0, 0, 0.5), where time reversal makes them meet, and 2.0 meV lower than the band there. Near that point they part by 2αk, with a linear coefficient α of 0.05 eV Å along [2 0 −1] and under 0.05 across it. The spins keep mostly to one axis, roughly along [1 0 0]. Their component along it makes up 99% of their squared length, with each direction of k weighted by its splitting squared. But the spin–orbit field that splits the branches keeps less to one axis than the spins do, since they follow it more fully along some axes than along others. The field's share, which is the largest α² over the sum of α² along α's three principal axes, is 85%, and counts as the overall share. Rashba's pattern makes up 10% of the spins' squared length, with the same weights."]}, "run_times": {"this_property": ["r²SCAN+SOC single point with band energies (9 atoms, 60 k-points, with a search for the band edges over many further k-points): 12 s on 16 vCPUs (AMD EPYC)."]}}